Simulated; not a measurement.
{"formula": "CsYSn2Cl8", "space_group": "P-1", "property": "Bader charges", "method": {"name": "r²SCAN+rVV10, with Bader's analysis of the density", "program": "our DFT code", "known_error": "In our tests on over 100 crystals, our DFT code's and VASP's mean charges of an element differed by 0.01 e in the median, and by about 0.3 e at most, in perchlorates, where our DFT code's match a calculation with all the electrons."}, "notes": ["Sites are numbered by element in the order of the structure's list, and are given only where an element's atoms differ by 0.05 e or more.", "A Bader charge is not an oxidation state: in a salt it's usually smaller, and in an alloy it also counts how the atoms share the space.", "Our own script averages the atoms' charges, and gives any maximum of the density on a bond between two like atoms of a non-metal or metalloid to those atoms.", "The values leave out spin–orbit coupling.", "The remaining notes are on the crystal's structure and ground state.", "The gap of a halide in r²SCAN+rVV10 is typically 25 to 35% too narrow, by our tests."], "caution": "The crystal's structure or ground state is in some doubt; see the notes after the results.", "values": {"mean_charges_e": {"Cs": 0.88, "Y": 2.19, "Sn": 1.33, "Cl": -0.71}, "charges_of_unlike_sites_e": {"Cl1": -0.74, "Cl2": -0.7, "Cl3": -0.73, "Cl4": -0.68}, "mean_basin_volumes_Å3": {"Cs": 37.9, "Y": 14.1, "Sn": 26.7, "Cl": 32.2}}, "structure": {"cell": {"a": 6.033, "b": 6.539, "c": 9.601, "alpha": 80.28, "beta": 85.75, "gamma": 90.34}, "sites": [["Cs", "1a", 0, 0, 0], ["Y", "1b", 0, 0, 0.5], ["Sn", "2i", 0.5227, 0.5237, 0.2497], ["Cl", "2i", 0.2443, 0.8611, 0.3029], ["Cl", "2i", 0.2564, 0.3457, 0.4659], ["Cl", "2i", 0.259, 0.8501, 0.7026], ["Cl", "2i", 0.2378, 0.4425, 0.0898]], "relaxed_in": "r²SCAN+rVV10", "starting_structure": "a calculated one from the Alexandria database"}, "ground_state": {"method": "r²SCAN+rVV10", "program": "our DFT code", "energy_above_hull_meV_per_atom": 68, "magnetic_order": "none"}, "notes_on_the_results": {"notes": ["The basins leave out 3% of the cell, where the density is under 0.001 electrons per bohr³.", "The remaining notes are on the crystal's structure and ground state.", "The crystal's relaxation moved far from the starting structure."]}, "run_times": {"this_property": ["Our DFT code, r²SCAN+rVV10 single point with Bader charges (12 atoms, 120 k-points): 23 s on 16 vCPUs (Intel Xeon)."]}}